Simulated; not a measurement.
{"material": "Pnma NiSi(111) on P-3m1 Sb₂Te(0001)", "family": "joints between two conductors", "design": {"substrate": "Sb2Te", "film": "NiSi", "fit": 1}, "method": "One abrupt interface between two stoichiometric slabs in vacuum, at 0 K, with the film strained to the substrate. Indices are on the axes of each space group's standard setting. Each crystal was relaxed beforehand in r²SCAN+rVV10 in VASP. The learned potential PET-MAD ranked its faces and endings, and with D3 chose the arrangement, and but for magnetic metals and some other magnets set the film's thinning and inner displacements and each slab's far face, which DFT holds as they are. r²SCAN+rVV10 in our DFT code (PAW, 480 eV, dipole correction) relaxed up to 6 Å on each side of the interface, and the same atoms of each slab alone, for up to three pairs of endings. The values are those of the pair with the highest work of separation less the cost of its two cuts, which is the potential's less what the bare slabs gain in DFT.", "check_against_measurements": {"summary": "The works were compared with published values for 30 pairs. The 6 pairs of solid elements, whose values rest on estimated surface energies, were 0.27 J/m² off (root mean square), but the 24 of a metal on a carbide, nitride or boride, mostly measured as liquid drops and then raised by 28% (the median by which the solid metals' calculated surface energies exceed their liquids' measured surface tensions), were 1.3 J/m² too high on average, and their differences hardly beat predicting none (1.15 against 1.26 J/m²). The work functions of 41 faces, nearly all of elements, were 0.31 eV off, and 0.11 eV too low on average. Works between other compounds, and the distance, are unchecked. About a fifth of the library was added after this comparison: most of its magnets, ordered alloys and semimetals, every crystal of over 24 atoms, and those with Pr, Nd or a noble gas.", "properties": {"work of separation": {"bar": "missed, with an error in a change of 1.18 J/m², against a bar of 0.45 and 1.44 for predicting no change", "least_change_taken_as_resolved": "1.45 J/m²"}, "contact potential": {"bar": "missed, with an error in a change of 0.41 eV, against a bar of 0.30 and 0.82 for predicting no change", "least_change_taken_as_resolved": "0.45 eV"}}}, "warnings": ["Nothing tests how far the two crystals would react in time, or whether this interface could be grown. Other faces, endings or oxygen contents can give very different values."], "caution": "Some of these results are doubtful; see the notes after them.", "substrate": {"formula": "Sb2Te", "space_group": "P-3m1", "lattice_lengths_A": [4.316, 4.316, 17.768], "face": "(0001)", "cells_in_the_ending": 1, "outer_planes_before_relaxing": "Sb, Sb at 1.5 Å", "on_the_relaxed_bare_face": "each element's outermost atom lies at a depth of 0.0 Å for Sb and 7.9 Å for Te", "bare_work_function_eV": 4.34}, "film": {"formula": "NiSi", "space_group": "Pnma", "lattice_lengths_A": [5.109, 3.329, 5.567], "face": "(111)", "cells_in_the_ending": 1, "outer_planes_before_relaxing": "Ni₂, NiSi at 1.1 Å, NiSi₂ at 1.4 Å, Si at 1.8 Å", "on_the_relaxed_bare_face": "each element's outermost atom lies at a depth of 0.0 Å for Ni and 0.7 Å for Si", "note": "The lattice lengths are the unstrained crystal's, and the bare levels the strained film's.", "bare_work_function_eV": 4.49}, "fit": "3 cells of NiSi(111) on 7 of Sb₂Te(0001), with [10-1] along [1-100], in 112.9 Å² and 183 atoms; the film is strained by +2.9% and −3.6% in the plane and +0.5% along its normal", "values": {"work_of_separation_J_per_m2": 1.5, "shortest_distance_across_A": 2.45, "contact_potential_eV": 0.15}, "standard_errors": {"contact_potential_eV": 0.06}, "definitions": {"work_of_separation_J_per_m2": "The energy to part the interface into two relaxed slabs, with the film still strained.", "shortest_distance_across_A": "The shortest distance between an atom of the substrate and one of the film.", "contact_potential_eV": "The film's work function less the substrate's, on the bare faces that join.", "standard_errors": "Rough allowances for tied endings, a field in a slab, charge in r²SCAN's bands or a semimetal's gap on the k-mesh. They aren't statistical, and leave out the method's own error."}, "search": ["the learned potential PET-MAD, with D3's dispersion, relaxed 96 placings of 6 pairs of endings, and has a work of separation of 1.65 J/m² for this one", "Sb₂Te ends, before relaxing and in one cell of its face, in Sb, Sb at 1.5 Å", "NiSi ends, before relaxing and in one cell of its face, in Ni₂, NiSi at 1.1 Å, NiSi₂ at 1.4 Å, Si at 1.8 Å"], "other_endings": ["in the same DFT with NiSi ending in Ni, NiSi at 0.8 Å, NiSi₂ at 1.2 Å, Si at 1.5 Å (the cut goes through a plane of Ni₂, and leaves it partly filled, with Ni), which ranks 0.34 J/m² behind: contact potential +0.39 eV and work of separation 1.09 J/m², with a bare work function of 4.74 eV for NiSi and Ni–Sb nearest across (its joined cell's furthest atom, of Sb, moved 1.08 Å)", "in the same DFT with Sb₂Te ending in Te, Sb at 1.7 Å, which ranks 0.36 J/m² behind: contact potential +0.09 eV and work of separation 1.14 J/m², with a bare work function of 4.40 eV for Sb₂Te and Ni–Te nearest across (its joined cell's furthest atom, of Te, moved 0.40 Å)"], "bonding": "shortest distance across 2.45 Å (Ni–Sb, the film's atom first); contacts within 1.17 times their covalent radii and 0.7 Å of both atoms' shortest: Ni–Sb 17.7 per nm² at 2.45–3.03 Å, Si–Sb 3.5 per nm² at 2.66–2.92 Å", "structure": {"cell_A": [[0.0, 7.475, 0.0], [-15.105, -3.738, 0.0], [0.0, 0.0, 43.2]], "symbols": "Te Sb Te Sb Te Sb Sb Sb Sb Te Sb Te Sb Te Sb Sb Sb Sb Te Sb Te Sb Te Sb Sb Sb Sb Te Sb Te Sb Te Sb Sb Sb Sb Te Sb Te Sb Te Sb Sb Sb Sb Te Sb Te Sb Te Sb Sb Sb Sb Te Sb Te Sb Te Sb Sb Sb Sb Si Ni Si Si Ni Si Ni Ni Si Ni Si Si Ni Si Ni Ni Si Ni Si Si Ni Si Ni Ni Si Ni Si Si Ni Si Ni Ni Si Ni Si Si Ni Si Ni Ni Si Ni Si Si Ni Si Ni Ni Si Ni Si Si Ni Si Ni Ni Si Ni Si Si Ni Si Ni Ni Si Ni Si Si Ni Si Ni Ni Si Ni Si Si Ni Si Ni Ni Si Ni Si Si Ni Si Ni Ni Si Ni Si Si Ni Si Ni Ni Si Ni Si Si Ni Si Ni Ni Si Ni Si Si Ni Si Ni Ni Si Ni Si Si Ni Si Ni Ni", "substrate_atoms": 63, "positions_from_the_learned_potential_A": [[-12.95, 2.49, 7.5], [-10.78, 1.25, 9.18], [-12.95, 0.0, 11.14], [-12.95, 2.49, 13.06], [-10.79, 1.25, 14.75], [-12.95, -0.0, 17.3], [-12.99, 2.46, 18.84], [-10.83, 1.46, 22.41], [-13.84, -0.57, 22.74], [-8.63, 2.49, 7.5], [-6.47, 1.25, 9.18], [-8.63, 0.0, 11.14], [-8.63, 2.49, 13.06], [-6.47, 1.25, 14.75], [-8.63, 0.0, 17.3], [-8.63, 2.53, 18.88], [-6.34, 1.33, 20.86], [-7.8, -0.02, 22.98], [-10.79, -1.24, 7.5], [-8.63, 4.99, 9.18], [-10.79, 3.74, 11.14], [-10.79, -1.25, 13.06], [-8.63, 4.98, 14.75], [-10.79, 3.74, 17.3], [-10.8, -1.26, 18.84], [-8.49, 5.02, 21.14], [-10.73, 4.5, 22.88], [-4.32, 2.49, 7.5], [-2.15, 1.25, 9.18], [-4.32, 0.0, 11.14], [-4.32, 2.49, 13.06], [-2.16, 1.25, 14.75], [-4.32, 0.0, 17.3], [-4.31, 2.52, 18.83], [-1.42, 1.14, 22.09], [-4.34, -0.01, 22.51], [-6.47, -1.24, 7.5], [-4.31, 4.99, 9.18], [-6.47, 3.74, 11.14], [-6.47, -1.25, 13.06], [-4.32, 4.98, 14.75], [-6.47, 3.74, 17.3], [-6.45, -1.19, 18.86], [-4.3, 5.06, 20.83], [-6.29, 3.75, 22.58], [-15.1, -1.24, 7.5], [-12.94, -2.49, 9.18], [-15.1, -3.74, 11.14], [0.0, 2.49, 13.06], [-12.95, -2.49, 14.75], [0.0, 0.0, 17.3], [-15.08, -1.25, 18.83], [-12.94, -2.73, 21.0], [-14.37, 3.0, 22.87], [-2.16, 6.23, 7.5], [-15.1, 1.25, 9.18], [-2.16, 3.74, 11.14], [-2.16, 6.23, 13.06], [0.0, 4.98, 14.75], [-2.16, 3.74, 17.3], [-2.19, 6.22, 18.82], [-0.22, 4.84, 20.92], [-2.36, 4.05, 22.83], [-3.68, 2.55, 35.7], [-5.9, 2.36, 35.51], [-0.5, 3.81, 35.5], [-3.15, -0.73, 35.44], [-2.8, 4.54, 35.21], [-0.09, 0.81, 35.05], [-1.78, 2.29, 34.38], [-3.97, 0.97, 34.02], [-5.71, 2.57, 33.31], [-2.95, 6.13, 33.1], [-2.81, 3.86, 32.99], [-0.21, 3.22, 32.9], [-0.04, 0.98, 32.69], [-2.31, 0.84, 32.53], [-4.05, 2.38, 31.79], [-6.24, 1.06, 31.54], [-2.93, 6.36, 30.84], [-0.17, 2.49, 30.61], [-5.03, 3.98, 30.47], [-2.46, 3.3, 30.38], [-2.29, 1.06, 30.24], [-4.57, 0.92, 30.02], [-6.29, 2.48, 29.32], [-3.44, 4.91, 29.03], [-0.16, 2.74, 28.35], [-2.42, 2.59, 28.12], [-2.24, 0.34, 27.94], [-4.69, 3.4, 27.87], [-4.52, 1.15, 27.75], [-1.79, 4.77, 27.49], [-3.52, 6.35, 26.78], [-0.64, 1.27, 26.53], [-2.41, 2.83, 25.84], [-4.7, 2.76, 25.61], [-4.52, 0.51, 25.43], [-1.92, -0.2, 25.33], [-1.75, 5.0, 25.22], [-4.05, 4.89, 24.99], [-0.66, 2.58, 24.33], [-2.9, 1.45, 24.08], [-13.75, 2.55, 35.7], [-0.86, 6.1, 35.51], [-10.57, 3.81, 35.5], [-13.22, -0.73, 35.44], [-12.87, -2.94, 35.21], [-10.16, 0.81, 35.05], [-11.85, 2.29, 34.38], [-14.04, 0.97, 34.02], [-0.68, 6.31, 33.31], [-13.02, -1.35, 33.1], [-12.88, 3.86, 32.99], [-10.28, 3.22, 32.9], [-10.11, 0.98, 32.69], [-12.38, 0.84, 32.53], [-14.12, 2.38, 31.79], [-1.21, 4.8, 31.54], [-13.0, -1.11, 30.84], [-10.24, 2.49, 30.61], [-15.1, -3.49, 30.47], [-12.53, 3.3, 30.38], [-12.36, 1.06, 30.24], [-14.64, 0.92, 30.02], [-1.25, 6.23, 29.3], [-13.52, -2.57, 29.04], [-10.22, 2.73, 28.36], [-12.49, 2.58, 28.14], [-12.33, 0.33, 28.0], [-14.76, 3.41, 27.82], [-14.61, 1.16, 27.73], [-11.84, -2.73, 27.54], [-13.58, -1.15, 26.86], [-10.73, 1.25, 26.63], [-12.5, 2.81, 25.88], [-14.76, 2.73, 25.51], [-14.57, 0.45, 25.44], [-11.94, -0.28, 25.43], [-11.73, -2.52, 25.29], [-14.02, -2.56, 25.03], [-10.7, 2.65, 24.55], [-12.81, 1.29, 24.1], [-8.72, -1.18, 35.7], [-10.93, -1.37, 35.51], [-5.54, 0.07, 35.5], [-8.18, 3.01, 35.44], [-7.83, 0.8, 35.21], [-5.12, 4.55, 35.05], [-6.82, -1.45, 34.38], [-9.0, 4.71, 34.02], [-10.75, -1.16, 33.31], [-7.99, 2.39, 33.1], [-7.85, 0.12, 32.99], [-5.25, -0.52, 32.9], [-5.07, 4.72, 32.69], [-7.34, 4.57, 32.53], [-9.09, -1.36, 31.79], [-11.28, -2.67, 31.54], [-7.96, 2.63, 30.84], [-5.2, -1.25, 30.61], [-10.07, 0.24, 30.47], [-7.5, -0.43, 30.38], [-7.33, 4.8, 30.24], [-9.61, 4.66, 30.02], [-11.33, -1.26, 29.34], [-8.47, 1.17, 29.04], [-5.17, -1.0, 28.34], [-7.45, -1.16, 28.13], [-7.29, 4.06, 27.98], [-9.73, -0.34, 27.92], [-9.56, 4.88, 27.77], [-6.8, 1.01, 27.54], [-8.55, 2.56, 26.83], [-5.69, 5.0, 26.57], [-7.43, -0.96, 25.86], [-9.71, -1.02, 25.7], [-9.42, 4.22, 25.51], [-6.94, 3.49, 25.38], [-6.79, 1.23, 25.3], [-9.1, 1.11, 25.03], [-5.7, -1.07, 24.38], [-7.91, 5.1, 24.05]], "relaxed_positions_A": [[-12.95, 2.49, 7.5], [-10.78, 1.25, 9.18], [-12.95, 0.0, 11.14], [-12.95, 2.49, 13.06], [-10.79, 1.25, 14.75], [-12.95, 0.0, 17.3], [-12.96, 2.46, 18.84], [-10.85, 1.51, 22.45], [-13.86, -0.59, 22.8], [-8.63, 2.49, 7.5], [-6.47, 1.25, 9.18], [-8.63, 0.0, 11.14], [-8.63, 2.49, 13.06], [-6.47, 1.25, 14.75], [-8.63, 0.0, 17.3], [-8.64, 2.51, 18.87], [-6.34, 1.42, 20.97], [-7.79, -0.02, 23.03], [-10.79, -1.24, 7.5], [-8.63, 4.99, 9.18], [-10.79, 3.74, 11.14], [-10.79, -1.25, 13.06], [-8.63, 4.98, 14.75], [-10.79, 3.74, 17.3], [-10.79, -1.24, 18.84], [-8.48, 5.08, 21.16], [-10.7, 4.54, 22.92], [-4.32, 2.49, 7.5], [-2.15, 1.25, 9.18], [-4.32, 0.0, 11.14], [-4.32, 2.49, 13.06], [-2.16, 1.25, 14.75], [-4.32, 0.0, 17.3], [-4.3, 2.51, 18.84], [-1.4, 1.15, 22.17], [-4.38, -0.01, 22.56], [-6.47, -1.24, 7.5], [-4.31, 4.99, 9.18], [-6.47, 3.74, 11.14], [-6.47, -1.25, 13.06], [-4.32, 4.98, 14.75], [-6.47, 3.74, 17.3], [-6.45, -1.21, 18.86], [-4.3, 5.12, 20.85], [-6.28, 3.87, 22.63], [-15.1, -1.24, 7.5], [-12.94, -2.49, 9.18], [-15.1, -3.74, 11.14], [0.0, 2.49, 13.06], [-12.95, -2.49, 14.75], [0.0, 0.0, 17.3], [-15.08, -1.25, 18.82], [-12.94, -2.73, 21.05], [-14.34, 2.99, 22.9], [-2.16, 6.23, 7.5], [-15.1, 1.25, 9.18], [-2.16, 3.74, 11.14], [-2.16, 6.23, 13.06], [0.0, 4.98, 14.75], [-2.16, 3.74, 17.3], [-2.18, 6.23, 18.83], [-0.26, 4.82, 21.0], [-2.38, 4.02, 22.88], [-3.7, 2.51, 35.76], [-5.92, 2.32, 35.58], [-0.52, 3.77, 35.57], [-3.16, -0.77, 35.51], [-2.82, 4.5, 35.27], [-0.11, 0.77, 35.11], [-1.8, 2.25, 34.44], [-3.98, 0.93, 34.08], [-5.73, 2.53, 33.37], [-2.97, 6.09, 33.16], [-2.83, 3.82, 33.06], [-0.23, 3.18, 32.96], [-0.06, 0.94, 32.76], [-2.32, 0.8, 32.59], [-4.07, 2.34, 31.86], [-6.26, 1.02, 31.6], [-2.94, 6.32, 30.9], [-0.19, 2.45, 30.68], [-5.05, 3.94, 30.54], [-2.48, 3.26, 30.45], [-2.31, 1.02, 30.31], [-4.59, 0.88, 30.08], [-6.3, 2.46, 29.38], [-3.46, 4.88, 29.09], [-0.16, 2.71, 28.39], [-2.43, 2.57, 28.17], [-2.26, 0.32, 27.99], [-4.7, 3.39, 27.93], [-4.54, 1.13, 27.81], [-1.8, 4.76, 27.54], [-3.53, 6.34, 26.8], [-0.65, 1.25, 26.59], [-2.41, 2.84, 25.89], [-4.69, 2.76, 25.67], [-4.53, 0.54, 25.5], [-1.9, -0.21, 25.34], [-1.74, 5.0, 25.27], [-4.07, 4.87, 25.01], [-0.67, 2.6, 24.4], [-2.92, 1.45, 24.11], [-13.77, 2.51, 35.76], [-0.88, 6.06, 35.58], [-10.59, 3.77, 35.57], [-13.23, -0.77, 35.51], [-12.89, -2.98, 35.27], [-10.18, 0.77, 35.11], [-11.87, 2.25, 34.44], [-14.05, 0.93, 34.08], [-0.7, 6.27, 33.37], [-13.04, -1.39, 33.16], [-12.9, 3.82, 33.06], [-10.3, 3.18, 32.96], [-10.13, 0.94, 32.76], [-12.39, 0.8, 32.59], [-14.14, 2.34, 31.86], [-1.23, 4.76, 31.6], [-13.01, -1.15, 30.9], [-10.26, 2.45, 30.68], [-15.12, -3.53, 30.54], [-12.55, 3.26, 30.45], [-12.38, 1.02, 30.31], [-14.66, 0.88, 30.08], [-1.27, 6.2, 29.36], [-13.54, -2.59, 29.11], [-10.22, 2.71, 28.41], [-12.51, 2.56, 28.2], [-12.34, 0.32, 28.05], [-14.77, 3.39, 27.89], [-14.64, 1.14, 27.8], [-11.86, -2.76, 27.6], [-13.58, -1.16, 26.9], [-10.74, 1.24, 26.67], [-12.49, 2.81, 25.92], [-14.76, 2.73, 25.57], [-14.56, 0.46, 25.5], [-11.95, -0.28, 25.47], [-11.75, -2.51, 25.35], [-14.03, -2.57, 25.08], [-10.69, 2.67, 24.6], [-12.83, 1.31, 24.14], [-8.74, -1.23, 35.76], [-10.95, -1.42, 35.58], [-5.55, 0.03, 35.57], [-8.2, 2.97, 35.51], [-7.85, 0.76, 35.27], [-5.14, 4.51, 35.11], [-6.83, -1.49, 34.44], [-9.02, 4.66, 34.08], [-10.77, -1.2, 33.37], [-8.01, 2.35, 33.16], [-7.87, 0.08, 33.06], [-5.27, -0.56, 32.96], [-5.09, 4.68, 32.76], [-7.36, 4.53, 32.59], [-9.1, -1.4, 31.86], [-11.3, -2.72, 31.6], [-7.98, 2.58, 30.9], [-5.22, -1.29, 30.68], [-10.08, 0.2, 30.54], [-7.52, -0.47, 30.45], [-7.35, 4.76, 30.31], [-9.62, 4.62, 30.08], [-11.34, -1.29, 29.38], [-8.5, 1.14, 29.11], [-5.17, -1.03, 28.38], [-7.46, -1.18, 28.2], [-7.3, 4.04, 28.03], [-9.74, -0.36, 27.97], [-9.58, 4.86, 27.83], [-6.82, 0.99, 27.6], [-8.55, 2.56, 26.86], [-5.71, 4.98, 26.61], [-7.42, -0.93, 25.92], [-9.71, -1.0, 25.74], [-9.44, 4.24, 25.57], [-6.94, 3.48, 25.4], [-6.79, 1.24, 25.37], [-9.11, 1.11, 25.05], [-5.69, -1.06, 24.45], [-7.93, 5.14, 24.14]], "largest_force_eV_per_A": 0.022}, "notes_on_the_results": {"warnings": ["Sb₂Te has few states at its Fermi level, which its faces, strain or doping can therefore move, and it's calculated without spin–orbit coupling. On this k-mesh its slab shows a gap of 0.13 eV, within which that level is unsure, and the standard errors allow half of it.", "The joined cell has rearranged, moving an atom of Sb in Sb₂Te by 1.3 Å, and another search could end elsewhere."]}, "run_times": ["structure search with the learned potential PET-MAD and D3 (183 atoms): 432 s on 16 vCPUs (Intel Xeon).", "r²SCAN+rVV10 relaxation of a slab in our DFT code, 7 runs (63 to 183 atoms): 41 to 1,040 s each on 16 vCPUs (AMD EPYC, Intel Xeon).", "r²SCAN+rVV10 single point of a slab in our DFT code, 3 runs (183 atoms): 476 to 1,217 s each on 60 vCPUs (AMD EPYC, Intel Xeon).", "r²SCAN+rVV10 single point of a slab in our DFT code, 4 runs (63 to 120 atoms): 64 to 548 s each on 16 vCPUs (AMD EPYC, Intel Xeon)."]}